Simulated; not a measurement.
{"formula": "(H3O)LiSO4", "space_group": "Pna2_1", "property": "lattice thermal conductivity", "of": {"temperature_K": 300}, "method": {"name": "the phonons' Boltzmann equation with three-phonon, four-phonon and isotope scattering, and wave-like tunnelling between branches, on forces from r²SCAN", "program": "The DFT code, phono3py 4.13 and FourPhonon 1.3, with our own scripts for the force constants", "known_error": "In our tests near 300 K, some in PBEsol, crystals that were too anharmonic for this method or had imaginary modes came out at 0.3 to 4 times the measured value."}, "notes": ["The crystal is taken as perfectly ordered, and any mixing of its elements on one kind of site, as in a solid solution, would usually lower the conductivity, and greatly if their masses differ widely.", "An element's sites are numbered in the order in which the structure lists them.", "Wavevectors q are in the reciprocal axes of the conventional cell.", "The remaining notes are on the crystal's structure and ground state.", "The gap in r²SCAN is typically 20 to 30% too narrow, by our tests."], "caution": "Some of these results are doubtful; see the notes after them.", "structure": {"cell": {"a": 8.425, "b": 8.345, "c": 5.622}, "sites": [["Li", "4a", 0.1989, 0.0825, 0], ["H", "4a", 0.01, 0.1793, 0.4846], ["H", "4a", 0.0926, 0.6471, 0.923], ["H", "4a", 0.1003, 0.3388, 0.3594], ["S", "4a", 0.1891, 0.9361, 0.5024], ["O", "4a", 0.0133, 0.2995, 0.4678], ["O", "4a", 0.0221, 0.9887, 0.5301], ["O", "4a", 0.1984, 0.7753, 0.4032], ["O", "4a", 0.2319, 0.554, 0.8396], ["O", "4a", 0.2322, 0.4427, 0.2392]], "relaxed_in": "r²SCAN", "starting_structure": "a calculated one from the Materials Cloud three-dimensional crystals database, as copied in the data set Massive Atomic Diversity"}, "values": {"conductivity_W_per_m_K": null}, "ground_state": {"method": "r²SCAN", "program": "dft", "energy_above_hull_meV_per_atom": 10, "magnetic_order": "none"}, "notes_on_the_results": {"notes": ["The conductivity isn't settled, since the calculation gives its phonons a mean width of 8.1% of their frequencies, which is too wide for the method, whose limit is 8%. That width may be the method's error, since the crystal has stiff bonds, with phonons up to 3024 cm⁻¹, and where such bonds swing, as in a molecular ion, this method can overstate four-phonon scattering. Without four-phonon scattering, whose calculated rates are unsure once they are so high, the mean width would be 3.5%. The fitted force constants give no imaginary phonon.", "The solution itself came to 1.39 W/(m K), as a mean over directions. That and the figures below may be far off, and count as no values. In our tests, crystals that were too anharmonic mostly came out at 0.4 to 0.9 times their measured conductivities, but CuI at 4 times. The force constants were fitted to the forces in 70 randomly displaced supercells, with Born charges found by perturbation theory with r²SCAN.", "By direction, the solution came to 1.37 W/(m K) along a, 1.57 along b and 1.23 along c.", "The heat capacity is 2.15 MJ/(m³ K). In displacements as large as classical thermal motion's, the cubic forces are 16% of the harmonic ones. The strongest bonds set that figure, which says little of a loosely held atom. Over all the modes, most of which carry little heat, the phonons' widths are on average 8.1% of their frequencies, and would be 3.5% without four-phonon scattering. Four-phonon collisions make 37% of the scattering of those that carry the heat.", "Half of the heat is carried by phonons below 43 cm⁻¹, and nine tenths below 114, in a spectrum that reaches 3024 and whose widest gap runs from 1676 to 2528. Half is carried by free paths of over 14 nm, in modes that hold 0.37% of the heat capacity. Half is carried by phonons that are faster than 2.6 km/s, and half by those that live longer than 4.9 ps. These medians follow whichever modes still carry the heat, so more scattering can raise them.", "By frequency, 44% of the heat is carried below 40 cm⁻¹, and from there, in steps of 20 cm⁻¹, the shares are 32, 9, 3, 2, 2, 1 and 1%, with 5% above 180. By branch, counted from the lowest at each wavevector, the first 6 carry 31, 29, 4, 21, 1 and 1%, and the other 114 together 14%.", "These are the 8 modes with the largest shares of the heat on this mesh of 175 wavevectors, each with its number of equivalent wavevectors, its frequency, speed and lifetime, and their joint share: branch 4 at q = (0, 1/5, 0), ×2, 44 cm⁻¹, 5.3 km/s, 7.9 ps, 6.2%; branch 1 at q = (0, 0, 1/7), ×2, 22 cm⁻¹, 2.6 km/s, 25 ps, 5.1%; branch 4 at q = (1/5, 0, 0), ×2, 42 cm⁻¹, 4.9 km/s, 6.7 ps, 4.5%; branch 2 at q = (0, 0, 1/7), ×2, 24 cm⁻¹, 2.9 km/s, 17 ps, 4.2%; branch 4 at q = (0, 1/5, 1/7), ×4, 58 cm⁻¹, 4.5 km/s, 3.9 ps, 3.9%; branch 1 at q = (0, 1/5, 0), ×2, 21 cm⁻¹, 2.5 km/s, 20 ps, 3.5%; branch 2 at q = (1/5, 1/5, 0), ×4, 29 cm⁻¹, 2.1 km/s, 16 ps, 3.4%; branch 1 at q = (1/5, 0, 0), ×2, 22 cm⁻¹, 2.7 km/s, 16 ps, 3.4%. The modes nearest Γ also stand for the longer waves that the mesh misses, so their shares, and those of the lowest frequencies, depend on the mesh. The four-phonon rates are sampled at random, so the lifetime and share of a mode that is scattered mostly that way can be far off.", "It would be 49% higher without four-phonon scattering, the same with one isotope of each element, and the same by relaxation times, which treat every collision as resisting the flow. Tunnelling between modes gives 45% of it, or 0.62 W/(m K), which is left out of the shares of the heat above. Our own correction for the longest sound waves, which phono3py's mesh samples poorly, gives 13% of the conductivity. In grains of 100 nm, whose walls scatter every phonon, it is 1.24 W/(m K), or 89% as much. That includes 0.63 W/(m K) of tunnelling, which was calculated again with the walls' scattering added to the modes' widths. Of the heat in those grains, tunnelling aside, half is carried below 45 cm⁻¹ and nine tenths below 130, and the lowest three branches carry 61%. With tunnelling, the conductivity within such a grain is 1.24 W/(m K) along a, 1.41 along b and 1.09 along c. Tunnelling isn't calculated again for the mean values without four-phonon scattering and with one isotope of each element, but is held at 0.62 W/(m K).", "By the fitted force constants, the lowest optical mode at Γ is 23 cm⁻¹, with 79% of its kinetic energy on O (37% on O2 and 22% on O3) and 14% on S; and the lowest mode of the waves that double the cell, at q = (0, 1/2, 0), is 44 cm⁻¹, with 67% of its kinetic energy on O (17% on O2 and 14% on O4) and 26% on S. Under 40 cm⁻¹ the fit can be off by tens of cm⁻¹, and can hide a weak instability. A mode can be low because its atoms are heavy, so these shares needn't show which atom is held most loosely.", "At 300 K its phonons are strongly damped. Heat then also shifts their frequencies, which is left out, and can change the value by a third or more. The widths and the four-phonon share may be too high, and the conductivity too low, since the crystal has stiff bonds, with phonons up to 3024 cm⁻¹, and where such bonds swing, as in a molecular ion, this method can overstate four-phonon scattering. Hydrogen's zero-point motion is large, and its effect on the force constants is left out. In our test, r²SCAN gave LiH 1.5 times its measured conductivity, and NaH 3 times a pressed pellet's.", "In its harmonic spectrum, by frozen waves, a mode at Γ or on the zone's boundary is too soft, beside the calculation's noise, to be sure of its frequency or that it's real."]}, "run_times": {"this_property": ["Drawing of randomly displaced supercells: 7 s on 4 vCPUs (AMD EPYC).", "r²SCAN single point, 74 runs: from 8 s (120 atoms, 3 k-points) to 37 s (200 atoms, 6 k-points) on 16 vCPUs (AMD EPYC), summing to 18 min.", "r²SCAN DFPT permittivity and Born charges with their ground state (40 atoms, 24 k-points, further k-points of its own for the field's response): 62 s on 4 vCPUs (AMD EPYC).", "phono3py and FourPhonon, phonon Boltzmann transport with three-phonon scattering and randomly sampled four-phonon processes, after a fit of force constants to given forces (40 atoms, 175 three-phonon q-points): 15 min on 16 vCPUs (AMD EPYC).", "Together these used 8.9 vCPU-hours."]}}